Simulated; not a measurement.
{"formula": "Y2Ni4ZnAs3", "space_group": "P-4m2", "property": "relaxed structure and formation energy", "method": {"name": "r²SCAN", "program": "dft", "known_error": "On compounds other than oxides and halides in our tests, it missed measured formation enthalpies by 0.06 eV per atom and volumes by 1.6% on average. Its competing phases and elements may have used any of our builds. Put on one zero, their energies agreed within 0.13 meV per atom in nine of ten, but about one magnetic run in fifty ended in another state."}, "notes": ["A learned potential took the relaxation's first steps, and DFT finished it. No distortion of lower symmetry was looked for, except any that an order of spins or orbitals brings, so the crystal may be unstable against one.", "The hull is built from a list of measured and predicted phases of these elements, in the same method. Most of those were relaxed by a learned potential and then loosely by DFT, which in a few left the potential's cell as it was.", "In our tests the cohesive energies of 22 transition metals missed by 0.4 eV per atom on average, and a compound carries its elements' errors in proportion.", "The states at the Fermi level are averaged over about 0.1 eV.", "A label such as Ni1 counts that element's sites, in the structure's order.", "Our list of phases has no other structure of this formula, so none was compared."], "values": {"formation_energy_eV_per_atom": -0.825, "energy_above_hull_meV_per_atom": 48, "cohesive_energy_eV_per_atom": 4.52, "band_gap_eV": 0.0, "states_at_fermi_level_per_eV_per_atom": 0.44, "unenhanced_sommerfeld_coefficient_mJ_per_K2_per_mol_of_atoms": 1.05, "density_g_per_cm3": 7.51, "volume_Å3_per_atom": 15.54, "magnetic_order": "none", "dimensions_of_bonding": 3, "is_polar": false, "nearest_neighbours_Å": {"Ni–As": 2.29, "Ni–Zn": 2.37, "Y–As": 3.03}, "neighbours": {"Y": "6 As (4 at 3.03 and 2 at 3.17 Å), 8 Ni (4 at 3.06 and 4 at 3.12 Å) and 2 Zn at 3.17 Å [YAs₆ trigonal prism; 1 more As at 3.70 Å]", "Ni1 and Ni2": "4 As at 2.38 Å, 4 Ni at 2.83 Å and 4 Y at 3.12 Å [NiAs₄ tetrahedron, angles 107 to 114°]", "Ni3": "3 As (1 at 2.29 and 2 at 2.37 Å), 2 Zn at 2.37 Å and 4 Y at 3.06 Å", "Zn": "4 Ni at 2.37 Å, 4 As at 2.83 Å and 4 Y at 3.17 Å", "As1": "4 Ni at 2.37 Å, 4 Zn at 2.83 Å and 4 Y at 3.17 Å", "As2": "5 Ni (1 at 2.29 and 4 at 2.38 Å) and 4 Y at 3.03 Å"}, "shortest_distances_of_other_pairs_Å": {"Y–Y": 4.0, "Zn–Zn": 4.0}, "lowest_mixture_of_other_formulas": [{"formula": "Y6Ni20As13", "space_group": "P-6", "share_of_atoms": 0.557, "formation_energy_eV_per_atom": -0.731, "structure_is_by_analogy": true}, {"formula": "YAs", "space_group": "Fm-3m", "share_of_atoms": 0.229, "formation_energy_eV_per_atom": -1.816, "structure_is_from": "the Materials Project"}, {"formula": "NiZn", "space_group": "P4/mmm", "share_of_atoms": 0.2, "formation_energy_eV_per_atom": -0.254, "structure_is_from": "the Materials Project"}, {"formula": "Ni", "share_of_atoms": 0.014}], "energy_above_that_mixture_meV_per_atom": 48}, "structure": {"cell": {"a": 3.996, "c": 9.734}, "sites": [["Y", "2g", 0, 0.5, 0.2466], ["Ni", "1a", 0, 0, 0], ["Ni", "1b", 0.5, 0.5, 0], ["Ni", "2g", 0, 0.5, 0.6315], ["Zn", "1c", 0.5, 0.5, 0.5], ["As", "1d", 0, 0, 0.5], ["As", "2g", 0, 0.5, 0.8667]], "relaxed_in": "r²SCAN", "before_relaxation": {"source": "a calculated one from the Alexandria database", "space_group": "P-4m2", "cell": {"a": 4.012, "c": 9.913}, "sites": [["Y", "2g", 0, 0.5, 0.2451], ["Ni", "1a", 0, 0, 0], ["Ni", "1b", 0.5, 0.5, 0], ["Ni", "2g", 0, 0.5, 0.634], ["Zn", "1c", 0.5, 0.5, 0.5], ["As", "1d", 0, 0, 0.5], ["As", "2g", 0, 0.5, 0.8663]]}}, "notes_on_the_results": {"notes": ["Through its 6 As, Y shares faces with 2 Y, edges with 2 Y, 9 Ni and 2 Zn, and corners with 8 Y (Y–As–Y 127 to 137°), 10 Ni and 4 Zn. Through their 4 As, Ni1 and Ni2 each share edges with 4 Y and 4 Ni, and corners with 8 Y and 8 Ni (Ni–As–Ni 114 to 123°). Through its 3 As, Ni3 shares edges with 5 Y and 2 Zn, and corners with 2 Y, 10 Ni (Ni–As–Ni 107 to 123°) and 4 Zn. Through its 4 As, Zn shares edges with 4 Y, 4 Ni and 4 Zn, and corners with 8 Y, 8 Ni and 4 Zn (Zn–As–Zn 180°).", "The formation energy is relative to hcp Y (ferromagnetic in r²SCAN, unlike the real metal; the moments lower that metal by about 40 meV per Y atom), ferromagnetic fcc Ni, hcp Zn and black As (not its usual form).", "No lower state came from starting with parallel or opposed spins."]}, "run_times": {"relaxation_and_ground_state": ["The learned potential PET-OMat, first guess at the structure, which DFT may not use (10 atoms): 9 s on 4 vCPUs (AMD EPYC).", "r²SCAN single point, 10 runs: from 8 s (10 atoms, 196 k-points, light settings) to 58 s (20 atoms, 98 k-points, spin-polarised, light settings) on 4 vCPUs (AMD EPYC), summing to 3.3 min.", "r²SCAN single point, 2 runs (20 atoms, spin-polarised, light settings): 22 s (100 k-points) and 35 s (128 k-points) on 16 vCPUs (AMD EPYC).", "r²SCAN relaxation (10 atoms, 256 k-points, 5 steps): 23 s on 4 vCPUs (AMD EPYC).", "r²SCAN single point with band energies (10 atoms, 294 k-points, bands at 149 k-points): 12 s on 16 vCPUs (AMD EPYC).", "Together these used 34 vCPU-minutes."]}}